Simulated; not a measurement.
{"formula": "Bi2Te2Se", "space_group": "R-3m", "property": "phonon spectrum", "method": {"name": "harmonic phonons by finite displacements in r²SCAN+rVV10", "program": "The DFT code for the forces and phonopy 4.13 for the interpolation, with our own scripts for the force constants and sums", "known_error": "In our tests of r²SCAN on insulators without moments, the highest optical frequency at Γ, without any longitudinal shift, was typically 1.3% from the measured one (91 crystals) and the entropy at 298 K 1.2% (62), with nine in ten within about 6 and 4%, but one soft polar mode was 30% too low."}, "notes": ["The force constants are from frozen waves at 4 distinct wavevectors, on a superlattice that is at least 8 Å across.", "The LO–TO splitting is from Born charges and ε∞ found by perturbation theory with r²SCAN.", "The optical frequencies at Γ are without the shift of the longitudinal modes.", "The sums over the modes are given whether or not the crystal survives to each temperature, and leave out anharmonicity and thermal expansion.", "An instability between the calculated wavevectors could be missed, as could a weak one to a uniform strain.", "The Debye temperature is that of a Debye spectrum with the same mean frequency, and can lie far from the usual one, which rests on the sound waves.", "The dispersion's lines are in the reciprocal axes of the conventional cell, and run from Γ up to the wave that doubles the primitive cell. A point with * is interpolated, which is least sure for the lowest branches, and can make a real mode imaginary. At ζ = 0 the longitudinal modes have their shift for that direction. On a superlattice under 10 Å across, a low mode with * can be off by half or more, as one was in our test of HfVGe.", "Wavevectors q are in the reciprocal axes of the conventional cell.", "The vibrations are calculated without spin–orbit coupling, which can shift them with such heavy atoms.", "The remaining notes are on the crystal's structure and ground state.", "The ground state's two gaps alone don't show whether spin–orbit coupling has inverted the bands.", "Without spin–orbit coupling, the gap in r²SCAN+rVV10 of a compound of Pb, Bi or Po can be far wider than the real one, as it is in PbTe and Bi₂Te₃.", "With spin–orbit coupling a gap in r²SCAN+rVV10 is usually too narrow, unless the bands are inverted, so it needn't be nearer the real one than the gap without."], "caution": "Some of these results are doubtful; see the notes after them.", "structure": {"cell": {"a": 4.302, "c": 30.935}, "sites": [["Bi", "6c", 0, 0, 0.3931], ["Te", "6c", 0, 0, 0.2168], ["Se", "3a", 0, 0, 0]], "relaxed_in": "r²SCAN+rVV10", "starting_structure": "a calculated one from the Materials Project"}, "values": {"has_imaginary_modes": false, "highest_frequency_cm-1": 160, "optical_frequencies_at_gamma_cm-1": [37, 37, 62, 74, 74, 112, 112, 120, 120, 135, 145, 155], "highest_longitudinal_frequency_at_gamma_cm-1": 158, "frequencies_at_zone_boundary_cm-1": {"q = (0, 0, 3/2)": [14, 14, 23, 35, 35, 56, 85, 85, 109, 109, 120, 120, 139, 155, 160], "q = (1/2, 0, 1/2)": [38, 41, 50, 50, 62, 74, 79, 88, 106, 110, 112, 117, 123, 131, 140], "q = (0, 1/2, 1)": [41, 43, 49, 49, 62, 74, 84, 86, 101, 113, 114, 118, 124, 132, 139]}, "dispersion_cm-1": {"(ζ, 0, 0)": {"ζ = 0": [0, 0, 0, 37, 37, 62, 74, 112, 112, 118, 120, 135, 141, 145, 155], "ζ = 3/8*": [39, 42, 45, 47, 62, 76, 88, 95, 102, 111, 113, 114, 125, 131, 143], "ζ = 3/4*": [37, 40, 41, 44, 56, 67, 97, 102, 108, 110, 117, 122, 132, 137, 146], "ζ = 9/8*": [24, 27, 34, 38, 44, 56, 86, 108, 113, 116, 116, 128, 133, 149, 151], "ζ = 3/2": [41, 43, 49, 49, 62, 74, 84, 86, 101, 113, 114, 118, 124, 132, 139]}, "(ζ, ζ, 0)": {"ζ = 0": [0, 0, 0, 37, 37, 62, 74, 112, 112, 118, 120, 135, 141, 145, 155], "ζ = 1/6*": [36, 44, 45, 47, 57, 67, 96, 104, 104, 109, 114, 118, 133, 136, 139], "ζ = 1/4*": [41, 41, 50, 53, 63, 75, 98, 101, 104, 105, 110, 114, 120, 129, 129], "ζ = 1/3*": [40, 41, 52, 52, 68, 83, 101, 103, 104, 105, 106, 111, 116, 124, 124], "ζ = 1/2": [41, 43, 49, 49, 62, 74, 84, 86, 101, 113, 114, 118, 124, 132, 139]}, "(0, 0, ζ)": {"ζ = 0": [0, 0, 0, 37, 37, 62, 74, 74, 112, 112, 120, 120, 138, 155, 158], "ζ = 3/8*": [6, 6, 8, 37, 37, 61, 75, 75, 111, 111, 120, 120, 138, 155, 159], "ζ = 3/4*": [10, 10, 15, 36, 36, 60, 79, 79, 110, 110, 120, 120, 138, 155, 159], "ζ = 9/8*": [13, 13, 21, 36, 36, 57, 83, 83, 109, 109, 120, 120, 139, 155, 160], "ζ = 3/2": [14, 14, 23, 35, 35, 56, 85, 85, 109, 109, 120, 120, 139, 155, 160]}}, "density_of_states": {"bin_width_cm-1": 10, "percent_of_modes": [0, 0, 1, 6, 16, 6, 5, 4, 3, 7, 13, 16, 8, 8, 4, 1, 0]}, "mean_frequency_cm-1": 89, "mean_frequency_by_element_cm-1": {"Bi": 72, "Te": 96, "Se": 110}, "debye_temperature_of_the_mean_frequency_K": 171, "widest_gap_cm-1": 0, "zero_point_energy_meV_per_atom": 16.6, "vibrational_free_energy_meV_per_atom": {"50 K": 15, "100 K": 6, "200 K": -27, "298 K": -72, "600 K": -254, "1000 K": -556}, "vibrational_entropy_J_per_K_mol_atoms": {"50 K": 10.2, "100 K": 23.1, "200 K": 39.0, "298 K": 48.7, "600 K": 66.0, "1000 K": 78.7}, "isochoric_heat_capacity_J_per_K_mol_atoms": {"50 K": 14.9, "100 K": 21.5, "200 K": 24.0, "298 K": 24.5, "600 K": 24.8, "1000 K": 24.9}, "isochoric_specific_heat_at_298_K_J_per_g_K": 0.163, "mean_on_site_force_constant_N_per_m": {"Bi": 79, "Te": 78, "Se": 58}, "rms_displacement_along_one_axis_at_298_K_Å": {"Bi": 0.117, "Te": 0.11, "Se": 0.104}, "rms_displacement_along_one_axis_at_0_K_Å": {"Bi": 0.038, "Te": 0.041, "Se": 0.046}, "rms_displacement_by_axis_at_298_K_Å": {"Bi": {"c": 0.132, "perpendicular to c": 0.108}, "Te": {"c": 0.121, "perpendicular to c": 0.105}, "Se": {"c": 0.11, "perpendicular to c": 0.102}}}, "measured": ["Measured: highest zone-centre phonon 154.6 cm⁻¹ (ordered tetradymite, quintuple layers Te-Bi-Se-Bi-Te, single crystal, 10 K, Raman scattering).", "Measured: highest zone-centre phonon 157.7 cm⁻¹ (8 K, Raman scattering).", "Measured: highest zone-centre phonon 155 cm⁻¹ (at 10 K, by Raman scattering, on a single crystal)."], "ground_state": {"method": "r²SCAN+rVV10", "program": "dft", "energy_above_hull_meV_per_atom": 0, "magnetic_order": "none"}, "notes_on_the_results": {"notes": ["The zone's boundary is listed only where a wave doubles the cell. The softest mode there has 63% of its kinetic energy on Bi and 29% on Te, and moves the atoms mostly perpendicular to c. Bi moves furthest.", "The spectrum has no gap wider than 6 cm⁻¹.", "The displacements are rough, since they rest on long waves that slide layers, chains or molecules past one another."]}, "run_times": {"this_property": ["r²SCAN+rVV10 single point (5 atoms, 392 k-points): 24 s on 4 vCPUs (AMD EPYC).", "r²SCAN+rVV10 single point, 22 runs: from 23 s (5 atoms, 392 k-points) to 4.2 min (10 atoms, 196 k-points) on 16 vCPUs, summing to 26 min.", "r²SCAN DFPT permittivity and Born charges with their ground state (5 atoms, 338 k-points, 3,600-point k-mesh for the field's response in a reduced basis): 20 min on 32 vCPUs (Intel Xeon).", "phonopy, phonon spectrum and thermal properties from given force constants (5 atoms): 2 s on 4 vCPUs (Intel Xeon).", "phonopy, phonon density of states from given force constants (5 atoms): 2 s on 4 vCPUs (Intel Xeon).", "phonopy, phonon dispersion from given force constants (5 atoms): 2 s on 4 vCPUs (Intel Xeon).", "Together these used 18 vCPU-hours."]}}